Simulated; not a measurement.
{"formula": "Pb2OClF", "space_group": "Cmme", "property": "band gap under pressure", "method": {"name": "r²SCAN, from cells of slightly less and more volume with the shape and atoms relaxed, at 0 K", "program": "dft", "known_error": "In our tests of r²SCAN on nine mostly stiff crystals without moments, the gap's dE/d ln V was on average 1.0 eV from the measured one and its dE/dP 7 meV per GPa, though a soft crystal's error per GPa can be many times that."}, "notes": ["The slopes leave out spin–orbit coupling, which can change them.", "The remaining notes are on the crystal's structure and ground state.", "The gap in r²SCAN is typically 20 to 30% too narrow, by our tests.", "With spin–orbit coupling a gap in r²SCAN is usually too narrow, so it needn't be nearer the real one than the gap without."], "caution": "Some of these results are doubtful; see the notes after them.", "values": {"gap_slope_with_pressure_meV_per_GPa": null, "gap_slope_with_log_volume_eV": null, "least_direct_gap_slope_with_log_volume_eV": 3.13, "hydrostatic_bulk_modulus_GPa": 38.2}, "structure": {"cell": {"a": 5.757, "b": 12.635, "c": 5.784}, "sites": [["Pb", "8m", 0, 0.1025, 0.2204], ["O", "4a", 0.25, 0, 0], ["Cl", "4g", 0, 0.25, 0.7845], ["F", "4b", 0.25, 0, 0.5]], "relaxed_in": "r²SCAN", "starting_structure": "a measured one from the Crystallography Open Database"}, "ground_state": {"method": "r²SCAN", "program": "dft", "energy_above_hull_meV_per_atom": 0, "band_gap_eV": 3.01, "band_gap_with_spin_orbit_eV": 2.84, "magnetic_order": "none"}, "notes_on_the_results": {"notes": ["With 2% less and more volume (steps of 0.02 in ln V), and the shape and atoms relaxed, the pressure changes by +0.81 and −0.72 GPa, which is a bulk modulus of 38.2 GPa. Each 1% of volume changes a by 0.22%, b by 0.47% and c by 0.31%.", "The r²SCAN gap changes by −48 meV when squeezed and by +40 meV when stretched. Those make no single slope, as the top of the valence bands moves to another k-point when squeezed. The squeezed side alone gives a dE/d ln V of 2.39 eV and the stretched side 1.99, and neither counts as a result.", "The least direct gap changes by −63 meV when squeezed and by +62 meV when stretched, so its dE/d ln V is 3.13 eV and its dE/dP is −82.1 meV per GPa."]}, "run_times": {"this_property": ["r²SCAN relaxation in a fixed cell, 6 runs (10 atoms, 200 k-points): from 6 s (1 step) to 15 s (4 steps) on 16 vCPUs (AMD EPYC), summing to 67 s.", "r²SCAN single point with band energies, 3 runs (10 atoms, 48 k-points, bands at 37 k-points): 13 to 15 s each on 4 vCPUs, summing to 42 s.", "Together these used 21 vCPU-minutes."]}}